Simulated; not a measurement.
{"formula": "Cs2Al2As2O7", "space_group": "Imm2", "property": "lattice thermal conductivity", "of": {"temperature_K": 300}, "method": {"name": "the phonons' Boltzmann equation with three-phonon, four-phonon and isotope scattering, and wave-like tunnelling between branches, on forces from r²SCAN", "program": "The DFT code, phono3py 4.13 and FourPhonon 1.3, with our own scripts for the force constants", "known_error": "In our tests near 300 K, some in PBEsol, crystals that were too anharmonic for this method or had imaginary modes came out at 0.3 to 4 times the measured value."}, "notes": ["The crystal is taken as perfectly ordered, and any mixing of its elements on one kind of site, as in a solid solution, would usually lower the conductivity, and greatly if their masses differ widely.", "An element's sites are numbered in the order in which the structure lists them.", "Wavevectors q are in the reciprocal axes of the conventional cell.", "The remaining notes are on the crystal's structure and ground state.", "The gap in r²SCAN is typically 20 to 30% too narrow, by our tests."], "caution": "Some of these results are doubtful; see the notes after them.", "values": {"conductivity_W_per_m_K": null}, "structure": {"cell": {"a": 5.485, "b": 10.058, "c": 8.894}, "sites": [["Cs", "2a", 0, 0, 0], ["Cs", "2b", 0, 0.5, 0.1463], ["Al", "4d", 0, 0.162, 0.406], ["As", "4d", 0, 0.2984, 0.7269], ["O", "2a", 0, 0, 0.3429], ["O", "4d", 0, 0.1608, 0.6049], ["O", "8e", 0.2433, 0.2464, 0.8437]], "relaxed_in": "r²SCAN", "starting_structure": "a calculated one from the Materials Project"}, "ground_state": {"method": "r²SCAN", "program": "dft", "energy_above_hull_meV_per_atom": 0, "magnetic_order": "none"}, "notes_on_the_results": {"notes": ["The conductivity isn't settled, since the calculation gives its phonons a mean width of 10.3% of their frequencies, which is too wide for the method, whose limit is 8%. That width may be the method's error, since the crystal has stiff bonds, with phonons up to 963 cm⁻¹, and where such bonds swing, as in a molecular ion, this method can overstate four-phonon scattering. Without four-phonon scattering, whose calculated rates are unsure once they are so high, the mean width would be 5.3%. The fitted force constants give no imaginary phonon.", "The solution itself came to 1.01 W/(m K), as a mean over directions. That and the figures below may be far off, and count as no values. In our tests, crystals that were too anharmonic mostly came out at 0.4 to 0.9 times their measured conductivities, but CuI at 4 times. The force constants were fitted to the forces in 108 randomly displaced supercells, with Born charges found by perturbation theory with r²SCAN.", "By direction, the solution came to 1.67 W/(m K) along a, 0.49 along b and 0.89 along c.", "The heat capacity is 1.65 MJ/(m³ K). In displacements as large as classical thermal motion's, the cubic forces are 17% of the harmonic ones. The strongest bonds set that figure, which says little of a loosely held atom. Over all the modes, most of which carry little heat, the phonons' widths are on average 10.3% of their frequencies, and would be 5.3% without four-phonon scattering. Four-phonon collisions make 28% of the scattering of those that carry the heat.", "Half of the heat is carried by phonons below 119 cm⁻¹, and nine tenths below 442, in a spectrum that reaches 963 and whose widest gap runs from 680 to 735. Half is carried by free paths of over 1.2 nm, in modes that hold 10% of the heat capacity. Half is carried by phonons that are faster than 2.1 km/s, and half by those that live longer than 0.46 ps. These medians follow whichever modes still carry the heat, so more scattering can raise them. Those figures are of the mean over directions. In the worst one, half of the heat is carried by modes that hold 3.9% of the heat capacity, and the carriers' velocities have a median component that way of 1.2 km/s, and their lifetimes a median of 0.51 ps. In the best, those are 3.9%, 2.2 km/s and 0.45 ps.", "By frequency, in steps of 100 cm⁻¹ from zero, the shares of the heat are 40, 24, 12, 12, 5 and 3%, with 3% above 600. By branch, counted from the lowest at each wavevector, the first 6 carry 3, 11, 2, 2, 1 and 3%, and the other 33 together 78%.", "These are the 8 modes with the largest shares of the heat on this mesh of 630 wavevectors, each with its number of equivalent wavevectors, its frequency, speed and lifetime, and their joint share: branch 2 at q = (1/9, 1/5, 0), ×4, 22 cm⁻¹, 2.3 km/s, 9.2 ps, 1.6%; branch 2 at q = (1/9, 0, 1/7), ×4, 18 cm⁻¹, 2.1 km/s, 8.7 ps, 1.2%; branch 8 at q = (1/9, 4/5, 1/7), ×8, 66 cm⁻¹, 5.7 km/s, 0.59 ps, 0.8%; branch 2 at q = (1/9, 0, 0), ×2, 19 cm⁻¹, 2.7 km/s, 5.4 ps, 0.8%; branch 2 at q = (1/9, 1/5, 1/7), ×8, 25 cm⁻¹, 2.3 km/s, 2.4 ps, 0.7%; branch 8 at q = (1/9, 3/5, 2/7), ×8, 66 cm⁻¹, 5.5 km/s, 0.47 ps, 0.6%; branch 8 at q = (1/9, 2/5, 1/7), ×8, 67 cm⁻¹, 5.9 km/s, 0.38 ps, 0.6%; branch 2 at q = (0, 0, 1/7), ×2, 10 cm⁻¹, 1.8 km/s, 12 ps, 0.6%. The modes nearest Γ also stand for the longer waves that the mesh misses, so their shares, and those of the lowest frequencies, depend on the mesh. The four-phonon rates are sampled at random, so the lifetime and share of a mode that is scattered mostly that way can be far off.", "It would be 44% higher without four-phonon scattering, the same with one isotope of each element, and 4% lower by relaxation times, which treat every collision as resisting the flow. Tunnelling between modes gives 42% of it, or 0.43 W/(m K), which is left out of the shares of the heat above. In grains of 100 nm, whose walls scatter every phonon, it is 1.00 W/(m K), or 99% as much. That includes 0.43 W/(m K) of tunnelling, which was calculated again with the walls' scattering added to the modes' widths. Of the heat in those grains, tunnelling aside, half is carried below 122 cm⁻¹ and nine tenths below 443, and the lowest three branches carry 15%. With tunnelling, the conductivity within such a grain is 1.64 W/(m K) along a, 0.48 along b and 0.88 along c. Tunnelling isn't calculated again for the mean values without four-phonon scattering and with one isotope of each element, but is held at 0.43 W/(m K).", "By the fitted force constants, the lowest optical mode at Γ is 14 cm⁻¹, with 81% of its kinetic energy on O (61% on O3 and 20% on O2) and 18% on Cs (14% on Cs2); and the lowest mode of the waves that double the cell, at the zone-boundary point q = (0, 0, 1), is 18 cm⁻¹, with 83% of its kinetic energy on O (73% on O3) and 14% on As. Under 40 cm⁻¹ the fit can be off by tens of cm⁻¹, and can hide a weak instability. A mode can be low because its atoms are heavy, so these shares needn't show which atom is held most loosely.", "At 300 K its phonons are strongly damped. Heat then also shifts their frequencies, which is left out, and can change the value by a third or more. The widths and the four-phonon share may be too high, and the conductivity too low, since the crystal has stiff bonds, with phonons up to 963 cm⁻¹, and where such bonds swing, as in a molecular ion, this method can overstate four-phonon scattering.", "In its harmonic spectrum, by frozen waves, a mode at Γ or on the zone's boundary is too soft, beside the calculation's noise, to be sure of its frequency or that it's real."]}, "run_times": {"this_property": ["Drawing of randomly displaced supercells: 2 s on 4 vCPUs (AMD EPYC).", "r²SCAN single point, 48 runs: from 9 s (39 atoms, 4 k-points) to 23 s (39 atoms, 2×2×2 k-mesh) on 4 vCPUs (AMD EPYC), summing to 14 min.", "r²SCAN single point, 64 runs: from 7 s to 17 s (both of those: 65 atoms, 4 k-points) on 16 vCPUs (AMD EPYC), summing to 12 min.", "r²SCAN DFPT permittivity and Born charges with their ground state (13 atoms, 45 k-points, further k-points of its own for the field's response): 13 s on 16 vCPUs (AMD EPYC).", "phono3py and FourPhonon, phonon Boltzmann transport with three-phonon scattering and randomly sampled four-phonon processes, after a fit of force constants to given forces (13 atoms, 630 three-phonon q-points): 6.2 min on 16 vCPUs (AMD EPYC).", "Together these used 5.8 vCPU-hours."]}}